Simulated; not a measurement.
{"formula": "K3NpO2F5", "space_group": "I4_1/a", "property": "magnetic ordering temperature, exchange couplings and magnons", "method": {"name": "r²SCAN+U (U = 1 eV on Np) fit to collinear orders' energies, with a classical Monte Carlo", "program": "The DFT code and UppASD 6.0.2", "known_error": "Our tests had too few crystals with such spins to give its error."}, "notes": ["These values belong to the calculated collinear order, which may well not be the real one, and another order would have others.", "The couplings are from the energies of collinear orders, with the relaxed crystal held. 14 runs were made, in cells of up to 88 atoms. The k-meshes have 8 to 16 points.", "The remaining notes are on the crystal's structure and ground state.", "The ground state's moments on neptunium are the spins alone, without the orbital moments that spin–orbit coupling brings. The real moments on neptunium, and their order, may be quite different, or they may vanish.", "With spin–orbit coupling a gap in r²SCAN+U is usually too narrow, so it needn't be nearer the real one than the gap without.", "r²SCAN+U can choose the wrong magnetic order, or give one to a crystal that really has none."], "caution": "Some of these results are doubtful; see the notes after them.", "structure": {"origin_choice": 2, "cell": {"a": 9.099, "c": 18.012}, "sites": [["K", "4a", 0, 0.25, 0.125], ["K", "4b", 0, 0.25, 0.625], ["K", "16f", 0.2066, 0.0137, 0.4854], ["Np", "8e", 0, 0.25, 0.3512], ["O", "16f", 0.0445, 0.4419, 0.8993], ["F", "8e", 0, 0.25, 0.4794], ["F", "16f", 0.0195, 0.3962, 0.2519], ["F", "16f", 0.0549, 0.4799, 0.3933]], "relaxed_in": "r²SCAN+U (U = 1 eV on Np)", "starting_structure": "a measured one from the Crystallography Open Database"}, "values": {"curie_temperature_K": null}, "ground_state": {"method": "r²SCAN+U", "program": "dft", "energy_above_hull_meV_per_atom": 0, "magnetic_order": "ferromagnetic", "kind_of_order_is_decided_in_this_method": false}, "notes_on_the_results": {"notes": ["Because of the f moments of Np, none of the figures below is given as a value.", "They are fitted to E = −Σ J e·e over pairs of unit vectors, so a positive J favours parallel spins. There are 7 couplings, out to 9.1 Å, which take in those of longer bonds. The fit misses the energies by 0.00 meV per spin, where those energies span 0.02 meV per spin. The spins are Np 1.0 μB, by the orders' net moments. Spin–orbit coupling is left out, and the functional describes the f moments of Np badly, so what follows may be far from the truth.", "No coupling reaches 0.01 meV, so its spins are as good as free, and there are no values.", "The remaining notes are on the crystal's structure and ground state.", "The magnetic order is undecided, since the lowest states are too close to rank with confidence.", "The ground state's band edges weren't searched for again with spin–orbit coupling, so its gap with that may be too wide."]}, "run_times": {"this_property": ["r²SCAN+U single point, 14 runs (spin-polarised): from 37 s (44 atoms, 16 k-points) to 4.2 min (88 atoms, 8 k-points) on 16 vCPUs (AMD EPYC), summing to 32 min."]}}